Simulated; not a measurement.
{"formula": "La2YS3", "space_group": "P-3m1", "property": "plasma frequency and Fermi velocity", "method": {"name": "r²SCAN", "program": "The DFT code and BoltzTraP2 26.3.1", "known_error": "In our tests on 28 metals, its plasma frequencies missed the measured ones by 13% in the median and were mostly too high, most of all in the magnets Fe and FeSn, at 1.7 and 2.6 times the measured."}, "notes": ["BoltzTraP2 interpolated the bands from 2719 irreducible k-points. The sums over the Fermi surface are at 300 K, without spin–orbit coupling. The plasma frequency is Drude's, unscreened. All electrons are taken to have one mean free path λ, which isn't calculated. Correlations that make electrons heavier are left out."], "values": {"plasma_frequency_eV": 5.39, "rms_fermi_velocity_1e5_m_per_s": 7.08, "resistivity_times_mean_free_path_1e-16_ohm_m2": 12.8, "lowest_plasma_frequency_eV": 5.24, "highest_plasma_frequency_eV": 5.69, "resistivity_times_mean_free_path_along_best_axis_1e-16_ohm_m2": 11.8, "resistivity_times_mean_free_path_along_worst_axis_1e-16_ohm_m2": 13.4}, "structure": {"cell": {"a": 4.062, "c": 10.072}, "sites": [["La", "2d", "1/3", "2/3", 0.3288], ["Y", "1a", 0, 0, 0], ["S", "1b", 0, 0, 0.5], ["S", "2d", "1/3", "2/3", 0.8504]], "relaxed_in": "r²SCAN", "starting_structure": "a calculated one from the Open Quantum Materials Database"}, "ground_state": {"method": "r²SCAN", "program": "dft", "energy_above_hull_meV_per_atom": 3, "magnetic_order": "none"}, "notes_on_the_results": {"notes": ["The plasma frequency is 5.24 eV in the ab plane and 5.69 along c, with a root mean square of 5.39. On their own k-mesh, these sums have 0.53 states per eV and atom at the Fermi level.", "The resistivity times λ is 13.4 × 10⁻¹⁶ Ω m² in the ab plane and 11.8 along c, with a harmonic mean of 12.8."]}, "run_times": {"this_property": ["r²SCAN single point with band energies, 2 runs (6 atoms, 400 k-points): 12 s (bands at 69 k-points) and 14 s (bands at 183 k-points) on 4 vCPUs (AMD EPYC).", "r²SCAN single point with band energies, 8 runs (6 atoms, 400 k-points): from 5 s (bands at 320 k-points) to 17 s (bands at 1,360 k-points) on 16 vCPUs (AMD EPYC), summing to 85 s.", "BoltzTraP2, band interpolation and Boltzmann transport, 5 runs (6 atoms, 5 bands): from 6 s (69 irreducible k-points) to 43 s (2,719 irreducible k-points) on 4 vCPUs (AMD EPYC), summing to 80 s.", "Together these used 30 vCPU-minutes."]}}